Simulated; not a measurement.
{"film": "amorphous In–Zn oxide (In:Zn = 1:1)", "defect": "none", "method": "Plane-wave PAW DFT in VASP 6.6.1, with the potentials In_d, Ga_d_GW, Zn, O and H, at 450 eV, in a periodic amorphous cell of about 72 metal atoms, made self-consistent at the one k-point (¼, ¼, ¼). Each run begins with a rough one in PBEsol, which in a charged cell gives a BRMIX warning, as it starts from neutral atoms. Every run is a single point at a structure that r²SCAN relaxed in our DFT code, in a cell that a learned potential had quenched. The O K edge is the absorption of X-rays by one O's 1s electron, in the dipole approximation, as the mean of three polarisations. The cell is made self-consistent, without spin, with a whole 1s electron or half of one taken from that O and from the cell, in the meta-GGA r²SCAN or LAK. With that density held, the empty levels are found at four special k-points. A line's energy is its level, plus the cost in total energy of the whole hole in the same functional, plus one constant for each method, which puts crystalline ZnO's highest peak at 537.6 eV, the median of seven published spectra, which span 1.1 eV. Lines are Gaussians, 1 eV wide at half height, and there are no vibrations or excitations of a second electron. Everything is for 528 to 548 eV. The edge is where the cross-section first reaches 0.25 Mb, the mean energy is weighted by it, and a peak is a maximum that stands out by 3% of the highest. An initial-state shift is the depth of r²SCAN's 1s level with no hole, less the mean in the perfect cell. The O were drawn at random. In, Ga and Zn count as bonded to O within 2.65, 2.35 and 2.5 Å, and to H within 2.45, 2.2 and 2.25, and H to O within 1.3.", "film's_making": "The film is modelled by 7 cubic, periodic and stoichiometric cells of 162 atoms, with no surface and no hydrogen of their own. A learned potential cooled each from a melt, at 10 K/ps from 1,900 to 700 K, at no pressure. 5 more of this film's cells were dropped for beginning to crystallise. r²SCAN relaxed the cells to zero pressure, though a cube keeps a shear stress of about 1 GPa, and aged them: it put a vacancy (neutral, and +2) or a proton at each O, or a hydride beside each metal atom, relaxed, undid that and relaxed again, and kept any form that was over 0.04 eV lower with no O–O or metal–metal bond. A wider search can still find lower ones. A sputtered or ALD film isn't made so, and its structure may differ.", "known_errors": "At three sites in r²SCAN with a whole hole, a 3×3×3 mesh in place of the four k-points changed the cross-section by 1% on average, and moved the edge and peaks by at most 0.1 eV, though a faint peak can come or go. No larger cell was tried, and no second code has repeated a spectrum.", "lab_check": "Six measured peaks of crystalline β-Ga₂O₃, In₂O₃ and Mg(OH)₂ were compared with our nearest ones. On the scale that we had fixed beforehand, from the highest peaks of ZnO and MgO, r²SCAN's with a whole hole were 1.0 eV off on average, or 30% of the peaks' spacing, which misses our bar of 15%. That matched different peaks of MgO, so after seeing the spectra we set the scale here on ZnO alone. On it the miss is 0.5 eV (15%) with a whole hole in either functional, which is no fresh test. Half a hole does as well on the oxides, but gives no separate first peak in the hydroxide. The heights weren't checked, and we found no measured spectrum of a film like these or of a defect.", "series": "O K edges: perfect cells of amorphous In–Zn oxide (In:Zn = 1:1)", "cell": {"name": "cell 1", "atoms": "In36 Zn36 O90", "side_Å": 12.82, "film's_density_g/cm³": 6.32}, "atoms": [{"O": "atom 104", "neighbours_(and_how_many_O_each_metal_has)": "In at 2.08 Å (5 O), In at 2.11 Å (5 O), In at 2.28 Å (6 O), In at 2.49 Å (6 O)", "initial-state_shift_in_r²SCAN_eV": 0.15, "cross-section_in_Mb_at_every_0.5_eV_from_528_eV": {"r²SCAN, whole hole": "0.00 0.00 0.00 0.00 0.01 0.05 0.15 0.35 0.61 0.86 0.95 0.81 0.67 0.65 0.68 0.65 0.56 0.57 0.63 0.70 0.73 0.68 0.65 0.68 0.71 0.62 0.47 0.40 0.40 0.39 0.37 0.33 0.30 0.27 0.27 0.29 0.29 0.29 0.29 0.30 0.33"}, "peaks_in_eV_(and_Mb)": {"r²SCAN, whole hole": "532.9 (0.95), 535.1 (0.68), 537.9 (0.73), 539.9 (0.71)", "r²SCAN, half a hole": "532.8 (0.98), 537.7 (0.86), 539.7 (0.94)", "LAK, whole hole": "532.8 (0.89), 534.8 (0.70), 537.9 (0.68), 540.0 (0.68)"}, "edge_eV": {"r²SCAN, whole hole": 531.27, "r²SCAN, half a hole": 531.01, "LAK, whole hole": 531.21}, "mean_energy_eV": {"r²SCAN, whole hole": 538.12, "r²SCAN, half a hole": 538.21, "LAK, whole hole": 538.13}}, {"O": "atom 140", "neighbours_(and_how_many_O_each_metal_has)": "Zn at 1.87 Å (4 O), Zn at 1.91 Å (4 O), In at 2.00 Å (5 O)", "initial-state_shift_in_r²SCAN_eV": -0.35, "cross-section_in_Mb_at_every_0.5_eV_from_528_eV": {"r²SCAN, whole hole": "0.00 0.00 0.00 0.00 0.01 0.05 0.14 0.28 0.42 0.56 0.67 0.71 0.67 0.69 0.86 0.93 0.83 0.73 0.71 0.75 0.76 0.64 0.49 0.43 0.45 0.48 0.46 0.44 0.43 0.42 0.41 0.40 0.39 0.40 0.41 0.41 0.40 0.40 0.38 0.37 0.35"}, "peaks_in_eV_(and_Mb)": {"r²SCAN, whole hole": "533.5 (0.71), 535.4 (0.93), 537.8 (0.77), 540.5 (0.48)", "r²SCAN, half a hole": "533.4 (0.69), 535.3 (0.96), 537.7 (0.96)", "LAK, whole hole": "535.2 (0.88), 537.8 (0.73), 540.5 (0.46), 545.1 (0.41)"}, "edge_eV": {"r²SCAN, whole hole": 531.38, "r²SCAN, half a hole": 531.29, "LAK, whole hole": 531.32}, "mean_energy_eV": {"r²SCAN, whole hole": 538.63, "r²SCAN, half a hole": 538.81, "LAK, whole hole": 538.55}}, {"O": "atom 74", "neighbours_(and_how_many_O_each_metal_has)": "Zn at 1.96 Å (4 O), In at 2.02 Å (5 O), In at 2.14 Å (6 O)", "initial-state_shift_in_r²SCAN_eV": -0.35, "cross-section_in_Mb_at_every_0.5_eV_from_528_eV": {"r²SCAN, whole hole": "0.00 0.00 0.00 0.01 0.05 0.12 0.21 0.33 0.45 0.54 0.68 0.93 0.96 0.71 0.61 0.73 0.82 0.78 0.70 0.60 0.56 0.58 0.58 0.58 0.57 0.52 0.46 0.41 0.36 0.34 0.34 0.34 0.34 0.35 0.33 0.32 0.35 0.37 0.38 0.40 0.41"}, "peaks_in_eV_(and_Mb)": {"r²SCAN, whole hole": "533.8 (1.00), 536.0 (0.82)", "r²SCAN, half a hole": "533.8 (0.97), 536.3 (0.95), 539.7 (0.77)", "LAK, whole hole": "533.7 (0.97), 536.0 (0.81), 538.8 (0.55)"}, "edge_eV": {"r²SCAN, whole hole": 531.16, "r²SCAN, half a hole": 530.97, "LAK, whole hole": 531.09}, "mean_energy_eV": {"r²SCAN, whole hole": 538.33, "r²SCAN, half a hole": 538.43, "LAK, whole hole": 538.26}}, {"O": "atom 113", "neighbours_(and_how_many_O_each_metal_has)": "In at 2.10 Å (6 O), In at 2.18 Å (5 O), In at 2.20 Å (6 O), In at 2.22 Å (6 O)", "initial-state_shift_in_r²SCAN_eV": -0.05, "cross-section_in_Mb_at_every_0.5_eV_from_528_eV": {"r²SCAN, whole hole": "0.00 0.00 0.00 0.00 0.01 0.03 0.11 0.26 0.48 0.70 0.80 0.85 0.87 0.75 0.59 0.52 0.52 0.49 0.54 0.65 0.84 1.03 1.02 0.87 0.72 0.59 0.49 0.44 0.43 0.41 0.36 0.31 0.27 0.24 0.22 0.20 0.22 0.24 0.26 0.30 0.35"}, "peaks_in_eV_(and_Mb)": {"r²SCAN, whole hole": "533.8 (0.88), 538.7 (1.05)", "r²SCAN, half a hole": "533.8 (0.97), 538.8 (1.22)", "LAK, whole hole": "533.9 (0.85), 538.6 (1.00)"}, "edge_eV": {"r²SCAN, whole hole": 531.47, "r²SCAN, half a hole": 531.21, "LAK, whole hole": 531.43}, "mean_energy_eV": {"r²SCAN, whole hole": 538.22, "r²SCAN, half a hole": 538.39, "LAK, whole hole": 538.21}}, {"O": "atom 144", "neighbours_(and_how_many_O_each_metal_has)": "Zn at 2.01 Å (4 O), In at 2.12 Å (5 O), In at 2.24 Å (5 O)", "initial-state_shift_in_r²SCAN_eV": 0.15, "cross-section_in_Mb_at_every_0.5_eV_from_528_eV": {"r²SCAN, whole hole": "0.00 0.00 0.00 0.00 0.02 0.07 0.20 0.50 0.84 1.02 1.01 0.92 0.84 0.71 0.58 0.48 0.44 0.46 0.53 0.60 0.62 0.60 0.57 0.53 0.51 0.47 0.41 0.41 0.43 0.40 0.36 0.34 0.36 0.38 0.39 0.39 0.40 0.41 0.42 0.43 0.45"}, "peaks_in_eV_(and_Mb)": {"r²SCAN, whole hole": "532.7 (1.04), 537.9 (0.62)", "r²SCAN, half a hole": "532.9 (1.16), 538.1 (0.72)", "LAK, whole hole": "532.5 (1.01), 537.8 (0.59)"}, "edge_eV": {"r²SCAN, whole hole": 531.1, "r²SCAN, half a hole": 530.83, "LAK, whole hole": 531.0}, "mean_energy_eV": {"r²SCAN, whole hole": 538.24, "r²SCAN, half a hole": 538.21, "LAK, whole hole": 538.21}}, {"O": "atom 83", "neighbours_(and_how_many_O_each_metal_has)": "Zn at 1.92 Å (4 O), Zn at 2.02 Å (4 O), Zn at 2.07 Å (4 O), In at 2.16 Å (5 O)", "initial-state_shift_in_r²SCAN_eV": 0.38, "cross-section_in_Mb_at_every_0.5_eV_from_528_eV": {"r²SCAN, whole hole": "0.00 0.00 0.00 0.00 0.00 0.01 0.03 0.10 0.21 0.44 0.77 0.98 1.01 1.08 1.17 1.08 0.80 0.63 0.62 0.66 0.65 0.65 0.69 0.68 0.63 0.54 0.44 0.34 0.31 0.32 0.34 0.32 0.30 0.31 0.32 0.29 0.29 0.32 0.34 0.37 0.39"}, "peaks_in_eV_(and_Mb)": {"r²SCAN, whole hole": "535.1 (1.17), 539.1 (0.70)", "r²SCAN, half a hole": "535.2 (1.30), 539.4 (0.90)", "LAK, whole hole": "535.0 (1.11), 539.1 (0.66)"}, "edge_eV": {"r²SCAN, whole hole": 532.11, "r²SCAN, half a hole": 531.93, "LAK, whole hole": 531.99}, "mean_energy_eV": {"r²SCAN, whole hole": 538.26, "r²SCAN, half a hole": 538.48, "LAK, whole hole": 538.2}}, {"O": "atom 76", "neighbours_(and_how_many_O_each_metal_has)": "Zn at 1.90 Å (4 O), Zn at 2.04 Å (4 O), In at 2.11 Å (6 O), In at 2.21 Å (6 O)", "initial-state_shift_in_r²SCAN_eV": -0.11, "cross-section_in_Mb_at_every_0.5_eV_from_528_eV": {"r²SCAN, whole hole": "0.00 0.00 0.00 0.00 0.01 0.02 0.07 0.17 0.31 0.54 0.70 0.71 0.70 0.73 0.76 0.80 0.71 0.64 0.73 0.80 0.89 0.93 0.82 0.75 0.72 0.67 0.57 0.49 0.45 0.41 0.35 0.29 0.27 0.26 0.26 0.28 0.31 0.36 0.39 0.40 0.40"}, "peaks_in_eV_(and_Mb)": {"r²SCAN, whole hole": "535.4 (0.80), 538.3 (0.94)", "r²SCAN, half a hole": "535.2 (0.84), 538.2 (1.11)", "LAK, whole hole": "535.3 (0.78), 538.3 (0.91)"}, "edge_eV": {"r²SCAN, whole hole": 531.81, "r²SCAN, half a hole": 531.59, "LAK, whole hole": 531.77}, "mean_energy_eV": {"r²SCAN, whole hole": 538.63, "r²SCAN, half a hole": 538.86, "LAK, whole hole": 538.61}}, {"O": "atom 96", "neighbours_(and_how_many_O_each_metal_has)": "Zn at 2.01 Å (4 O), Zn at 2.05 Å (4 O), In at 2.18 Å (6 O), In at 2.19 Å (6 O)", "initial-state_shift_in_r²SCAN_eV": -0.23, "cross-section_in_Mb_at_every_0.5_eV_from_528_eV": {"r²SCAN, whole hole": "0.00 0.00 0.00 0.00 0.01 0.02 0.08 0.20 0.39 0.68 0.92 0.88 0.72 0.65 0.63 0.61 0.65 0.82 1.01 1.00 0.85 0.73 0.68 0.63 0.56 0.57 0.57 0.51 0.44 0.36 0.29 0.27 0.25 0.24 0.25 0.28 0.31 0.36 0.39 0.41 0.46"}, "peaks_in_eV_(and_Mb)": {"r²SCAN, whole hole": "533.2 (0.94), 537.2 (1.03)", "r²SCAN, half a hole": "533.1 (0.91), 537.4 (1.15), 540.5 (0.79)", "LAK, whole hole": "533.1 (0.93), 537.1 (1.00)"}, "edge_eV": {"r²SCAN, whole hole": 531.66, "r²SCAN, half a hole": 531.49, "LAK, whole hole": 531.65}, "mean_energy_eV": {"r²SCAN, whole hole": 538.4, "r²SCAN, half a hole": 538.59, "LAK, whole hole": 538.38}}], "mean_spectrum_of_those_atoms": {"cross-section_in_Mb_at_every_0.5_eV_from_528_eV": {"r²SCAN, whole hole": "0.00 0.00 0.00 0.00 0.01 0.05 0.13 0.27 0.47 0.67 0.81 0.85 0.81 0.75 0.73 0.72 0.67 0.64 0.68 0.72 0.74 0.73 0.69 0.64 0.61 0.56 0.48 0.43 0.41 0.38 0.35 0.33 0.31 0.31 0.31 0.31 0.32 0.34 0.36 0.37 0.39", "r²SCAN, half a hole": "0.00 0.00 0.00 0.01 0.04 0.10 0.20 0.33 0.50 0.68 0.81 0.84 0.84 0.82 0.82 0.80 0.75 0.75 0.80 0.85 0.89 0.88 0.85 0.84 0.80 0.71 0.63 0.57 0.53 0.48 0.43 0.39 0.37 0.36 0.35 0.36 0.37 0.38 0.40 0.42 0.44", "LAK, whole hole": "0.00 0.00 0.00 0.00 0.02 0.06 0.14 0.30 0.48 0.67 0.80 0.83 0.79 0.74 0.72 0.70 0.64 0.62 0.66 0.69 0.70 0.69 0.65 0.61 0.58 0.54 0.47 0.42 0.40 0.37 0.34 0.32 0.31 0.30 0.30 0.31 0.32 0.34 0.35 0.37 0.39"}, "peaks_in_eV_(and_Mb)": {"r²SCAN, whole hole": "533.4 (0.85), 538.2 (0.74)", "r²SCAN, half a hole": "533.6 (0.85), 538.1 (0.89)", "LAK, whole hole": "533.4 (0.84), 538.1 (0.70)"}, "edge_eV": {"r²SCAN, whole hole": 531.43, "r²SCAN, half a hole": 531.22, "LAK, whole hole": 531.36}, "mean_energy_eV": {"r²SCAN, whole hole": 538.36, "r²SCAN, half a hole": 538.5, "LAK, whole hole": 538.32}}, "run_times": ["r²SCAN ground state, with core levels and field gradients, in VASP (162 atoms): 546 s on 16 vCPUs (Intel Xeon).", "r²SCAN single point with a core hole, and its absorption at that density, in VASP, 8 runs (162 atoms): 939 to 2,456 s each on 16 vCPUs (AMD EPYC, Intel Xeon).", "r²SCAN single point with half a core hole, and its absorption at that density, in VASP, 8 runs (162 atoms): 1,357 to 2,717 s each on 16 vCPUs (AMD EPYC, Intel Xeon).", "LAK single point with a core hole, and its absorption at that density, in VASP, 8 runs (162 atoms): 1,443 to 2,740 s each on 16 vCPUs (AMD EPYC, Intel Xeon).", "LAK ground state, with core levels and field gradients, in VASP (162 atoms): 934 s on 16 vCPUs (AMD EPYC)."]}